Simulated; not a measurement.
{"formula": "C6H6CeNO8S", "space_group": "P-1", "property": "relaxed structure and formation energy", "method": {"name": "r²SCAN+rVV10", "program": "dft", "known_error": "On molecular and organic crystals with hydrogen in our tests, none with a Hubbard U, it put 14 formation energies 0.1 eV per atom below their measured enthalpies, and made volumes 5% too small, on average."}, "notes": ["The hull is built from a list of measured and predicted phases of these elements, in the same method. Most of those were relaxed by a learned potential and then loosely by DFT, which in a few left the potential's cell as it was.", "The formation energy leaves out zero-point energy, which matters with so much hydrogen.", "An organic compound can lie far above the hull and still keep, since its bonds change only over high barriers.", "The groups are judged by their atoms' distances, and leave out bonds to metals.", "A label such as H1 counts that element's sites, in the structure's order.", "The formation energy is relative to N₂ molecules, H₂ molecules, fcc Ce, graphite, O₂ molecules and orthorhombic S₈.", "Our list of phases has no other structure of this formula, so none was compared.", "r²SCAN leaves the 4f electron of trivalent Ce at the Fermi level, which can make an insulator a metal. A partly filled 4f shell has several states in r²SCAN, and a calculation can end in one that is up to 0.1 eV per atom above the lowest.", "Beside the open 4f shell of trivalent Ce, Eu or Yb, the gap in r²SCAN+rVV10 usually opens at the 4f levels, and was 4 to 8 times too narrow in our tests on five oxides.", "r²SCAN+rVV10 can choose the wrong magnetic order, or give one to a crystal that really has none.", "The moment on Ce is the spin alone, without the orbital moment, which opposes the spin and is usually larger."], "caution": "Some of these results are doubtful; see the notes after them.", "values": {"formation_energy_eV_per_atom": -1.02, "energy_above_hull_meV_per_atom": 206, "cohesive_energy_eV_per_atom": 5.16, "band_gap_eV": 0.6, "gap_is_direct": true, "least_direct_gap_eV": 0.6, "density_g_per_cm3": 2.72, "volume_Å3_per_atom": 10.41, "magnetic_order": "ferromagnetic", "kind_of_order_is_decided_in_this_method": false, "net_moment_μB_per_formula_unit": 1.0, "covalent_groups_of_non_metals_per_formula_unit": {"C6H4NO3": 1, "H2O": 1, "SO4": 1}, "dimensions_of_bonding": 3, "is_polar": false, "nearest_neighbours_Å": {"H–O": 0.98, "H–C": 1.08, "C–O": 1.25, "N–O": 1.31, "C–C": 1.37, "O–S": 1.46, "Ce–O": 2.4}, "neighbours": {"N": "1 O at 1.31 Å and 2 C at 1.35 and 1.36 Å", "H1 and H6": "1 O at 0.98 Å, facing 1 O at 1.76 to 1.80 Å (O–H···O 165 to 166°)", "H2, H3, H4 and H5": "1 C at 1.08 Å", "Ce": "9 O at 2.40 to 2.64 Å", "C1 and C2": "1 H at 1.08 Å, 1 N at 1.35 to 1.36 Å and 1 C at 1.37 to 1.38 Å (N–C–C 120°)", "C3 and C4": "1 H at 1.08 Å and 2 C at 1.37 to 1.40 Å (C–C–C 120°)", "C5": "3 C (1 at 1.39, 1 at 1.40 and 1 at 1.50 Å)", "C6": "2 O at 1.25 and 1.27 Å (126° apart) and 1 C at 1.50 Å", "O1": "1 S at 1.47 Å and 1 Ce at 2.46 Å", "O2": "1 S at 1.46 Å", "O3": "1 N at 1.31 Å and 1 Ce at 2.43 Å", "O4": "2 H at 0.98 Å (108° apart) and 1 Ce at 2.57 Å", "O5 and O8": "1 C at 1.25 to 1.27 Å and 1 Ce at 2.40 to 2.53 Å", "O6 and O7": "1 S at 1.50 Å and 2 Ce at 2.54 to 2.64 Å", "S": "4 O (1 at 1.46, 1 at 1.47 and 2 at 1.50 Å)"}, "lowest_mixture_of_other_formulas": [{"formula": "NH4HCO3", "space_group": "Pccn", "share_of_atoms": 0.435, "formation_energy_eV_per_atom": -0.965, "structure_is_from": "the Materials Project"}, {"formula": "Ce2(CO3)3", "space_group": "I2_13", "share_of_atoms": 0.304, "formation_energy_eV_per_atom": -2.42, "structure_is_by_analogy": true}, {"formula": "C", "share_of_atoms": 0.152}, {"formula": "H2O", "space_group": "R-3", "share_of_atoms": 0.065, "formation_energy_eV_per_atom": -1.067, "structure_is_from": "the Materials Project"}, {"formula": "S", "share_of_atoms": 0.043}], "energy_above_that_mixture_meV_per_atom": 206}, "measured": ["Measured at an unlisted temperature: a = 6.646 Å, b = 7.304 Å, c = 10.388 Å, α = 77.35°, β = 87.41° and γ = 89.88° (He et al., Inorganic Chemistry, 2005; COD 4308566). The relaxed volume is 2.5% smaller. In the measured cell, the relaxed fractional coordinates put every atom but H within 0.21 Å of its measured place, and every H within 0.30 Å. A measured place of H is often rough, above all where it was found with X-rays, which hardly see H and put it too near the atom that it is bonded to.", "Measured: volume 10.69 Å³/atom (293 K, diffraction)."], "structure": {"cell": {"a": 6.576, "b": 7.275, "c": 10.302, "alpha": 77.25, "beta": 86.26, "gamma": 92.04}, "sites": [["N", "2i", 0.1999, 0.1264, 0.3545], ["H", "2i", 0.1451, 0.4618, 0.777], ["H", "2i", 0.1842, 0.8448, 0.3499], ["H", "2i", 0.2233, 0.4057, 0.3633], ["H", "2i", 0.2943, 0.3252, 0.6092], ["H", "2i", 0.2693, 0.742, 0.5898], ["H", "2i", 0.3115, 0.6109, 0.8023], ["Ce", "2i", 0.3289, 0.2337, 0.0146], ["C", "2i", 0.2142, 0.9421, 0.4131], ["C", "2i", 0.2356, 0.2637, 0.4216], ["C", "2i", 0.2729, 0.2159, 0.5542], ["C", "2i", 0.2587, 0.8904, 0.5448], ["C", "2i", 0.2837, 0.0269, 0.6188], ["C", "2i", 0.3236, 0.9806, 0.7635], ["O", "2i", 0.039, 0.7367, 0.0066], ["O", "2i", 0.1049, 0.635, 0.2394], ["O", "2i", 0.1428, 0.1729, 0.233], ["O", "2i", 0.2869, 0.4792, 0.7974], ["O", "2i", 0.2639, 0.0956, 0.8294], ["O", "2i", 0.3316, 0.8743, 0.0921], ["O", "2i", 0.3371, 0.5596, 0.0664], ["O", "2i", 0.4195, 0.8342, 0.8071], ["S", "2i", 0.1958, 0.701, 0.1031]], "relaxed_in": "r²SCAN+rVV10", "before_relaxation": {"source": "a measured one from the Crystallography Open Database", "space_group": "P-1", "cell": {"a": 6.646, "b": 7.304, "c": 10.388, "alpha": 77.35, "beta": 87.41, "gamma": 89.88}, "sites": [["N", "2i", 0.1969, 0.1364, 0.3536], ["H", "2i", 0.156, 0.493, 0.789], ["H", "2i", 0.2017, 0.8622, 0.3637], ["H", "2i", 0.2149, 0.3972, 0.3784], ["H", "2i", 0.276, 0.3175, 0.6006], ["H", "2i", 0.2812, 0.7769, 0.5809], ["H", "2i", 0.287, 0.59, 0.817], ["Ce", "2i", 0.327, 0.2374, 0.0165], ["C", "2i", 0.2181, 0.9539, 0.412], ["C", "2i", 0.2233, 0.2716, 0.4211], ["C", "2i", 0.2628, 0.2241, 0.5534], ["C", "2i", 0.2634, 0.9029, 0.5419], ["C", "2i", 0.283, 0.0373, 0.616], ["C", "2i", 0.3284, 0.9907, 0.7609], ["O", "2i", 0.0431, 0.7426, 0.0072], ["O", "2i", 0.1247, 0.6513, 0.2356], ["O", "2i", 0.1412, 0.1841, 0.2297], ["O", "2i", 0.2602, 0.4896, 0.8042], ["O", "2i", 0.273, 0.1078, 0.8251], ["O", "2i", 0.3331, 0.8814, 0.0845], ["O", "2i", 0.3452, 0.5657, 0.0658], ["O", "2i", 0.4245, 0.8412, 0.8039], ["S", "2i", 0.2034, 0.7104, 0.1006]]}}, "notes_on_the_results": {"notes": ["One compound that might be among its lowest competing phases, Ce₂(SO₄)₃·4H₂O (space group P2_1/c, with 116 atoms in its primitive cell), went uncalculated, so the energy above the hull may be too low.", "DFT reaches this structure both by itself and after a learned potential has taken the relaxation's first steps. No distortion of lower symmetry was looked for, except any that an order of spins or orbitals brings, so the crystal may be unstable against one.", "The lowest orders that were compared lie within 1 meV per magnetic atom of each other, so in this method the crystal would order only below about 10 K, if at all, unless other pairs of spins couple more strongly.", "The relaxed crystal is itself among the listed phases, and the Materials Project or the COD lists a sample in its space group.", "The magnetic order is undecided, since the lowest states are too close to rank with confidence.", "The band gap is direct, at the zone-boundary point k = (0.5, 0, 0). Both edges of the gap belong to the majority spin. The valence bands are as high at Γ, to within 0.01 eV. Here k is in the reciprocal axes of the conventional cell."]}, "run_times": {"relaxation_and_ground_state": ["The learned potential PET-MAD, first guess at the structure, which DFT may not use (46 atoms): 20 s on 4 vCPUs (Intel Xeon).", "r²SCAN+rVV10 single point, 24 runs: from 69 s (46 atoms, 32 k-points, light settings) to 17 min (46 atoms, 90 k-points, spin-polarised) on 16 vCPUs (AMD EPYC), summing to 1.8 h.", "r²SCAN+rVV10 single point, 3 runs (46 atoms, 96 k-points, spin-polarised): 5.0 to 6.8 min each on 32 vCPUs (AMD EPYC), summing to 18 min.", "r²SCAN+rVV10 relaxation, 2 runs (46 atoms, spin-polarised): 9.2 min (24 k-points, 11 steps) and 21 min (48 k-points, 14 steps) on 16 vCPUs.", "r²SCAN+rVV10 single point with band energies, 2 runs (46 atoms, 96 k-points, spin-polarised): 5.8 min (bands at 153 k-points) and 5.8 min (bands at 15 k-points) on 32 vCPUs (AMD EPYC).", "Together these used 53 vCPU-hours."]}}